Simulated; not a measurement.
{"formula": "YMn9Fe3", "space_group": "C2/m", "property": "a calculation that gave no result", "of": {"calculation": "magnetocrystalline anisotropy", "settings": {"functional": "r2SCAN", "self-consistent": false}}, "method": {"name": "magnetocrystalline anisotropy, for the crystal as relaxed in r²SCAN", "program": "dft"}, "notes": ["The remaining notes are on the crystal's structure and ground state.", "r²SCAN puts the magnetic metals Cr, Fe and Co too low in energy beside many of their compounds, so one that has been made can seem unstable, most of all where that element is among its competing phases.", "A non-collinear magnetic order, of which none was calculated, may be lower.", "r²SCAN can give a metal moments that are too large, or that the real one lacks, and can choose the wrong order.", "r²SCAN's large moments on Mn made several metals' volumes over 5% too large in our tests."], "caution": "The crystal's structure or ground state is in some doubt; see the notes after the results.", "structure": {"cell": {"a": 4.787, "b": 12.633, "c": 6.691, "beta": 110.66}, "sites": [["Y", "2a", 0, 0, 0], ["Mn", "2d", 0, 0.5, 0.5], ["Mn", "8j", 0.1113, 0.3825, 0.2293], ["Mn", "8j", 0.1649, 0.1792, 0.348], ["Fe", "2c", 0, 0, 0.5], ["Fe", "4e", 0.25, 0.25, 0]], "relaxed_in": "r²SCAN", "starting_structure": "a calculated one from the Alexandria database"}, "ground_state": {"method": "r²SCAN", "program": "dft", "energy_above_hull_meV_per_atom": 74, "magnetic_order": "ferrimagnetic", "kind_of_order_is_decided_in_this_method": false}, "notes_on_the_results": {"notes": ["The anisotropy is not settled, since the spins' response to spin–orbit coupling comes out unstable. An unstable response may be the method's fault, or the calculated collinear order may be no minimum.", "The remaining notes are on the crystal's structure and ground state.", "The magnetic order is undecided, since the lowest states are too close to rank with confidence."]}, "run_times": {"this_calculation": ["r²SCAN single point with force-theorem magnetic anisotropy, stopped by an error, 3 runs (13 atoms, 225 k-points, spin-polarised): 1.7 to 3.5 min each on 16 vCPUs, summing to 7.8 min."]}}